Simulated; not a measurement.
{"formula": "Al2SnBr8", "space_group": "C2/m", "property": "electric field gradients and quadrupole couplings", "method": {"name": "r²SCAN+rVV10", "program": "dft", "known_error": "In our tests on 74 crystals, 83 quadrupole couplings of various elements lay typically 10% from the measured ones, and within 25% four times in five, though small ones can be far off."}, "notes": ["The gradients are for atoms at rest. Vzz is the tensor's principal value of largest size. A coupling is the size of eQVzz/h, for the isotope's tabulated quadrupole moment Q (Stone, IAEA, INDC(NDS)-0833, 2021). A site's number counts its element's sites in the structure's order.", "Spin–orbit coupling is left out, which can move the gradients at and beside Sn. In our tests it moved some heavy elements' by next to nothing, and Bi's in Bi₂Se₃ by over half.", "The remaining notes are on the crystal's structure and ground state.", "The crystal lies 18 meV per atom above another structure of this formula, one built by analogy with a form of CdAl₂Br₈, in space group Pc.", "The gap of a halide in r²SCAN+rVV10 is typically 25 to 35% too narrow, by our tests."], "caution": "Some of these results are doubtful; see the notes after them.", "structure": {"cell": {"a": 13.936, "b": 8.057, "c": 6.627, "beta": 96.81}, "sites": [["Al", "4i", 0.1855, 0, 0.6359], ["Sn", "2a", 0, 0, 0], ["Br", "4i", 0.1828, 0, 0.2837], ["Br", "4i", 0.3426, 0, 0.7714], ["Br", "8j", 0.0993, 0.2287, 0.7358]], "relaxed_in": "r²SCAN+rVV10", "starting_structure": "a calculated one, made by putting other elements into a structure from the Materials Project or the Crystallography Open Database and relaxing it with the learned potential PET-OMat"}, "values": {"sites": {"Al": {"Vzz_1e21_V_per_m2": -1.34, "asymmetry": 0.26, "isotope": "27Al", "quadrupole_coupling_size_MHz": 4.76, "highest_NQR_line_MHz": 1.41}, "Sn": {"Vzz_1e21_V_per_m2": -3.03, "asymmetry": 0.41}, "Br1": {"Vzz_1e21_V_per_m2": 27.2, "asymmetry": 0.51, "Vzz_axis": "towards a neighbouring Al", "isotope": "79Br", "quadrupole_coupling_size_MHz": 203, "highest_NQR_line_MHz": 106}, "Br2": {"Vzz_1e21_V_per_m2": 31.2, "asymmetry": 0.01, "Vzz_axis": "towards a neighbouring Al", "isotope": "79Br", "quadrupole_coupling_size_MHz": 233, "highest_NQR_line_MHz": 117}, "Br3": {"Vzz_1e21_V_per_m2": -22.8, "asymmetry": 0.93, "Vzz_axis": "at 89° to its shortest bond (to Al)", "isotope": "79Br", "quadrupole_coupling_size_MHz": 170, "highest_NQR_line_MHz": 96.5}}}, "ground_state": {"method": "r²SCAN+rVV10", "program": "dft", "energy_above_hull_meV_per_atom": 18, "magnetic_order": "none"}, "notes_on_the_results": {"notes": ["By Löwdin's projections, Br1's p orbital along the axis of Vzz holds 1.61 electrons, and the two across it 1.86 each on average; Br2's p orbital along the axis of Vzz holds 1.62 electrons, and the two across it 1.90 each on average; Br3's p orbital along the axis of Vzz holds 1.91 electrons, and the two across it 1.70 each on average. These counts move charge from anions to cations, so they compare only between sites with like neighbours, and to about 0.03 electron. In our tests such counts followed large changes of a gradient, but not always those of about 10%.", "Where the asymmetry is near 1, Vzz's sign and axis say little."]}, "run_times": {"this_property": ["r²SCAN+rVV10 single point with electric field gradients (11 atoms, 120 k-points): 8 s on 16 vCPUs (AMD EPYC).", "r²SCAN+rVV10 single point (11 atoms, 120 k-points): 11 s on 16 vCPUs (AMD EPYC).", "Together these used 5.1 vCPU-minutes."]}}